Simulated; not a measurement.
{"formula": "ScMgFe4", "space_group": "F-43m", "property": "plasma frequency and Fermi velocity", "method": {"name": "r²SCAN", "program": "The DFT code and BoltzTraP2 26.3.1", "known_error": "In our tests on 28 metals, its plasma frequencies missed the measured ones by 13% in the median and were mostly too high, most of all in the magnets Fe and FeSn, at 1.7 and 2.6 times the measured."}, "notes": ["BoltzTraP2 interpolated the bands from 84 irreducible k-points. The sums over the Fermi surface are at 300 K, without spin–orbit coupling. The plasma frequency is Drude's, unscreened. All electrons are taken to have one mean free path λ, which isn't calculated. Correlations that make electrons heavier are left out.", "These are the figures of the magnetic order that is given, and can change much with that order.", "The remaining notes are on the crystal's structure and ground state.", "r²SCAN puts the magnetic metals Cr, Fe and Co too low in energy beside many of their compounds, so one that has been made can seem unstable, most of all where that element is among its competing phases.", "r²SCAN can give a metal moments that are too large, or that the real one lacks, and can choose the wrong order."], "values": {"plasma_frequency_eV": 3.88, "rms_fermi_velocity_1e5_m_per_s": 3.78, "resistivity_times_mean_free_path_1e-16_ohm_m2": 16.8, "spin_polarisation_of_current_percent": 65}, "structure": {"cell": {"a": 7.06}, "sites": [["Sc", "4a", 0, 0, 0], ["Mg", "4c", 0.25, 0.25, 0.25], ["Fe", "16e", 0.6261, 0.6261, 0.6261]], "relaxed_in": "r²SCAN", "starting_structure": "a calculated one, made by putting other elements into a structure from the Materials Project or the Crystallography Open Database and relaxing it with the learned potential PET-OMat"}, "ground_state": {"method": "r²SCAN", "program": "dft", "energy_above_hull_meV_per_atom": 75, "magnetic_order": "ferrimagnetic"}, "notes_on_the_results": {"notes": ["The mean plasma frequency is 3.53 eV for the majority spin and 1.62 eV for the minority spin, which add in squares. In these sums the two spins have 0.14 and 0.45 states per eV and atom, with root-mean-square velocities of 7.05 and 1.81 × 10⁵ m/s. With one relaxation time, the current's spin polarisation is 65%, in favour of the majority spin."]}, "run_times": {"this_property": ["r²SCAN single point with band energies, 2 runs (6 atoms, 1,024 k-points, spin-polarised): 18 s (bands at 84 k-points) and 20 s (bands at 45 k-points) on 4 vCPUs (AMD EPYC).", "r²SCAN single point with band energies (6 atoms, 1,024 k-points, bands at 320 k-points, spin-polarised): 19 s on 16 vCPUs (AMD EPYC).", "BoltzTraP2, band interpolation and Boltzmann transport, 2 runs (6 atoms, 10 bands): 18 s (45 irreducible k-points) and 18 s (84 irreducible k-points) on 4 vCPUs (AMD EPYC).", "Together these used 10 vCPU-minutes."]}}